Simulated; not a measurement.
{"formula": "NiPdPt4", "space_group": "P4/mmm", "property": "Bader charges", "method": {"name": "r²SCAN, with Bader's analysis of the density", "program": "our DFT code", "known_error": "In our tests on over 100 crystals, our DFT code's and VASP's mean charges of an element differed by 0.01 e in the median, and by about 0.3 e at most, in perchlorates, where our DFT code's match a calculation with all the electrons."}, "notes": ["Sites are numbered by element in the order of the structure's list, and are given only where an element's atoms differ by 0.05 e or more.", "A Bader charge is not an oxidation state: in a salt it's usually smaller, and in an alloy it also counts how the atoms share the space.", "Our own script averages the atoms' charges, and gives any maximum of the density on a bond between two like atoms of a non-metal or metalloid to those atoms.", "Electrons between the atoms, as in an electride, count as an atom's unless the density has a maximum there.", "The values leave out spin–orbit coupling.", "The remaining notes are on the crystal's structure and ground state.", "r²SCAN can give a metal moments that are too large, or that the real one lacks, and can choose the wrong order."], "caution": "The crystal's structure or ground state is in some doubt; see the notes after the results.", "structure": {"cell": {"a": 2.748, "c": 11.539}, "sites": [["Ni", "1a", 0, 0, 0], ["Pd", "1d", 0.5, 0.5, 0.5], ["Pt", "2g", 0, 0, 0.3266], ["Pt", "2h", 0.5, 0.5, 0.1496]], "relaxed_in": "r²SCAN", "starting_structure": "a calculated one from the Alexandria database"}, "values": {"mean_charges_e": {"Ni": 0.49, "Pd": 0.14, "Pt": -0.16}, "charges_of_unlike_sites_e": {"Pt1": -0.09, "Pt2": -0.22}, "mean_basin_volumes_Å3": {"Ni": 9.6, "Pd": 13.9, "Pt": 15.9}}, "ground_state": {"method": "r²SCAN", "program": "our DFT code", "energy_above_hull_meV_per_atom": 13, "magnetic_order": "ferromagnetic", "kind_of_order_is_decided_in_this_method": false}, "notes_on_the_results": {"notes": ["The remaining notes are on the crystal's structure and ground state.", "The magnetic order is undecided, since the lowest states are too close to rank with confidence."]}, "run_times": {"this_property": ["Our DFT code, r²SCAN single point with Bader charges (6 atoms, 1,296 k-points, spin-polarised): 92 s on 4 vCPUs (AMD EPYC)."]}}